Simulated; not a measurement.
{"material": "amorphous Ge₄₇S₅₃", "nominal_atomic_percent": {"Ge": 47.0, "S": 53.0}, "how_its_cells_were_made": "A learned potential (a NEP) cooled 6 melts of about 100 atoms (starting temperature 1200 K) at 0.7 K/ps, under 0.3 GPa, and another, PET-MAD, annealed them. VASP, in r²SCAN+rVV10 without spin, then relaxed each glass's atoms and volume at 0 K. The melts were cooled under a load, which was chosen to bring six trial glasses near their measured densities. So fast a quench leaves more disorder than a real glass has, and the composition may really crystallise or unmix.", "cell": "Number 3 of 6. One cell's values scatter about the glass's.", "atoms_in_the_cell": {"Ge": 47, "S": 53}, "structure": {"method": "A learned potential's quench, last relaxed in r²SCAN+rVV10 by our DFT code.", "cubic_cell_side_angstrom": 13.417, "positions_angstrom": {"Ge": [[6.36, 3.62, 1.55], [10.87, 2.05, 3.0], [9.65, 3.18, 13.09], [5.06, 6.71, 0.22], [4.56, 0.54, 11.81], [4.67, 10.36, 4.86], [7.7, 8.5, 2.65], [9.7, 4.93, 4.9], [11.03, 5.49, 7.08], [1.1, 7.93, 0.67], [11.74, 2.11, 10.61], [9.01, 11.86, 7.13], [8.44, 6.26, 11.62], [2.93, 5.17, 4.56], [11.25, 10.15, 2.7], [6.47, 9.76, 11.88], [4.69, 12.1, 3.09], [4.13, 6.37, 10.35], [0.41, 3.26, 1.95], [12.74, 6.9, 8.81], [1.44, 7.68, 5.9], [4.48, 10.9, 0.88], [0.98, 8.03, 10.6], [8.44, 1.53, 5.65], [1.32, 13.27, 0.25], [1.87, 3.85, 11.16], [0.53, 2.94, 7.59], [7.7, 0.36, 12.7], [10.15, 8.59, 5.78], [1.54, 8.89, 3.69], [9.39, 12.17, 11.24], [12.11, 9.96, 12.45], [3.45, 8.63, 0.05], [0.92, 0.08, 5.6], [2.55, 0.23, 8.64], [4.89, 6.64, 7.01], [10.8, 6.88, 2.12], [6.62, 0.36, 3.01], [10.19, 2.99, 8.78], [12.73, 13.08, 10.54], [6.74, 9.51, 5.92], [3.11, 1.76, 2.85], [3.44, 2.01, 10.15], [6.2, 0.68, 8.53], [3.15, 11.42, 6.57], [12.19, 10.56, 8.44], [10.34, 8.31, 11.57]], "S": [[2.63, 13.04, 3.28], [7.9, 3.53, 4.85], [5.2, 2.33, 3.37], [8.8, 6.35, 3.32], [4.72, 5.13, 12.09], [5.36, 2.69, 9.16], [7.5, 10.15, 7.87], [11.71, 8.24, 3.98], [6.63, 7.27, 5.76], [11.41, 4.14, 3.54], [3.37, 12.16, 12.67], [3.26, 0.38, 6.44], [0.27, 6.77, 12.41], [3.16, 11.48, 8.84], [1.76, 3.0, 4.1], [2.43, 5.39, 9.42], [0.3, 0.47, 8.16], [11.6, 3.12, 6.91], [10.35, 12.18, 9.12], [2.33, 2.1, 0.79], [8.85, 5.18, 0.22], [6.36, 12.96, 10.81], [3.34, 8.46, 11.11], [3.26, 8.16, 7.29], [0.56, 10.23, 11.25], [13.16, 8.42, 7.16], [7.06, 7.68, 13.06], [11.0, 10.7, 6.34], [0.97, 5.52, 5.89], [10.27, 0.66, 4.66], [4.39, 4.61, 6.39], [8.72, 9.92, 11.1], [11.02, 8.47, 9.33], [3.93, 8.59, 3.74], [6.73, 0.15, 5.37], [6.67, 10.93, 0.51], [5.1, 5.52, 2.06], [1.01, 0.84, 11.61], [13.17, 9.82, 1.08], [12.75, 1.18, 2.27], [8.47, 2.28, 11.47], [8.44, 9.94, 4.44], [9.34, 5.03, 8.62], [1.05, 11.18, 5.89], [13.35, 3.59, 9.75], [9.24, 1.88, 1.46], [8.6, 1.49, 7.94], [11.74, 3.44, 12.46], [9.66, 8.96, 1.34], [11.26, 12.05, 12.67], [1.18, 6.8, 2.51], [5.88, 6.72, 9.06], [5.55, 1.49, 0.12]]}}, "density": {"method": "The volume that VASP's r²SCAN+rVV10 gave after the learned potential's quench.", "known_error": "It was about 4% under the measured density in 32 chalcogenide glasses and films.", "g_per_cm3": 3.52}, "thermal_conductivity": {"method": "Calculated by the harmonic theory of Allen and Feldman, in r²SCAN+rVV10 without spin, by our plane-wave PAW DFT code. That relaxed the cell's atoms again at its volume, to 0.003 eV/Å, and found its force constants by perturbation theory, at 300 eV and Γ. They were interpolated to 4×4×4 wavevectors, with the long-ranged forces of the Born charges. A mode's diffusivity sums its couplings to the others by the heat flux, and we gave that sum's delta function a Gaussian's standard deviation of 0.56 meV, which is four spacings of the lower half of the modes. The modes have Bose–Einstein statistics, and the structure is frozen at every temperature. Anharmonicity, the long free paths of sound waves, any electrons' heat and a film's interfaces are left out.", "known_error": "It usually reads low, and it failed its check on changes. For about 35 chalcogenide glasses and films at room temperature, it gave a median of about 0.75 of the measured value, and 0.6 to 1.15 for eight in ten. Most bulk selenides read about 0.7, as did Ge₂Sb₂Te₅, the best-measured film, while one laboratory's films and two Te-rich glasses mostly read high. It followed the changes among bulk Ge–Ga–Se glasses, but among like tellurides it did worse than assuming none. Other temperatures are unchecked, and many such glasses soften or crystallise below 600 K.", "at_300_k_w_per_m_k": 0.255, "along_x_y_and_z_at_300_k_w_per_m_k": [0.255, 0.221, 0.29], "by_temperature_w_per_m_k": {"100 K": 0.204, "150 K": 0.23, "200 K": 0.243, "250 K": 0.251, "300 K": 0.255, "400 K": 0.26, "500 K": 0.262, "600 K": 0.264}}, "dielectric_response": {"method": "Perturbation theory in r²SCAN+rVV10 by our DFT code, on one shifted k-point, with the ions' part from the harmonic modes at Γ. One soft mode can dominate that part in a cell.", "known_error": "These weren't checked against measurements, and defect levels in a quenched cell's gap can inflate them. In 99 chalcogenide cells the electronic constant was a median 6% above that of a method in VASP, and the static one 9%.", "electronic_dielectric_constant": 8.31, "static_dielectric_constant": 17.9, "mean_born_charges_e": {"Ge": 2.35, "S": -2.08}}, "run_times": ["r²SCAN+rVV10 relaxation, perturbation theory with a field and Allen–Feldman sums in our DFT code (100 atoms): 579 s on 16 vCPUs (AMD EPYC)."]}